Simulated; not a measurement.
{"formula": "Cs2NaVF6", "space_group": "C2/m", "property": "effective masses", "method": {"name": "r²SCAN+U without spin–orbit coupling or phonons, as the bare bands' conductivity masses, averaged over each edge's carriers at 300 K", "program": "The DFT code and BoltzTraP2 26.3.1"}, "notes": ["A carrier's mass is the harmonic mean over directions.", "The distance to the next band is the least at one k-point, among the states within 0.1 eV of the edge.", "A density-of-states mass is that of one band with both spins which would hold as many carriers.", "The moments are held in their order, which a real crystal may have lost at 300 K. Another order, even of nearly the same energy, can halve or double a heavy mass.", "Values are capped at 50 mₑ. A heavier mass is only rough, and the interpolation's noise can make it far too light.", "These masses can depend strongly on the U, and with the same U two codes differed by a quarter in one of our tests. Real carriers in such a crystal may hop as small polarons, which are left out.", "Coordinates of k are in the reciprocal axes of the conventional cell.", "The remaining notes are on the crystal's structure and ground state.", "In our tests on five chlorides and bromides, the gap in r²SCAN with a U was up to 1.5 eV too narrow. We have tested no fluoride, whose gap may be several eV too narrow.", "r²SCAN+U can choose the wrong magnetic order, or give one to a crystal that really has none.", "With a U, an order of the d orbitals can distort a crystal far more than it really does."], "caution": "Some of these results are doubtful; see the notes after them.", "structure": {"cell": {"a": 10.87, "b": 6.248, "c": 10.774, "beta": 109.82}, "sites": [["Cs", "4i", 0.1268, 0, 0.3827], ["Cs", "4i", 0.2837, 0, 0.8468], ["Na", "4i", 0.4034, 0, 0.2103], ["V", "2a", 0, 0, 0], ["V", "2d", 0, 0.5, 0.5], ["F", "4i", 0.1848, 0, 0.1107], ["F", "4i", 0.3954, 0, 0.6167], ["F", "8j", 0.0386, 0.223, 0.891], ["F", "8j", 0.1102, 0.2852, 0.6156]], "relaxed_in": "r²SCAN+U (U = 1 eV on V)", "starting_structure": "a calculated one from the Materials Project"}, "values": {"electron_mass_mₑ": "over 50", "electron_masses_by_direction_mₑ": {"along b": "over 50", "at 4° from a": "over 50", "at 4° from the normal to the ab plane": "over 50"}, "electron_density_of_states_mass_mₑ": 18, "effective_density_of_conduction_states_at_300_K_per_cm3": 1.9e+21, "conduction_bottom_at": "Γ", "distance_to_the_next_conduction_band_of_its_spin_eV": 0.07, "distance_to_the_conduction_bottom_of_the_other_spin_eV": 1.25, "hole_mass_mₑ": "over 50", "hole_masses_by_direction_mₑ": {"along b": "over 50", "at 10° from [10−1]": "over 50", "at 10° from [101]": "over 50"}, "hole_density_of_states_mass_mₑ": 21, "effective_density_of_valence_states_at_300_K_per_cm3": 2.4e+21, "valence_top_at": "zone-boundary point k = (0.5, 0.5, −0.5)", "distance_to_the_next_valence_band_of_its_spin_eV": 0.0, "distance_to_the_valence_top_of_the_other_spin_eV": "over 3"}, "ground_state": {"method": "r²SCAN+U", "program": "dft", "energy_above_hull_meV_per_atom": 0, "magnetic_order": "ferromagnetic", "kind_of_order_is_decided_in_this_method": false}, "notes_on_the_results": {"notes": ["Electrons, whose edge lies at Γ: 230 mₑ along b, 750 at 4° from a and 5700 at 4° from the normal to the ab plane, with a harmonic mean of 510. Their density-of-states mass, that of one band with both spins which would hold as many carriers as all their valleys do, is 18.1 mₑ. At the edge's own wavevector, the next band of its spin lies 0.08 eV higher. Among the states within 0.1 eV of the edge, that vertical distance falls to about 0.07 eV. The other spin's edge lies about 1.25 eV higher.", "Holes, whose edge lies at the zone-boundary point k = (0.5, 0.5, −0.5): 79 mₑ along b, 550 at 10° from [10−1] and 970 at 10° from [101], with a harmonic mean of 190. Their density-of-states mass, that of one band with both spins which would hold as many carriers as all their valleys do, is 20.6 mₑ. At the edge's own wavevector, the next band of its spin lies 0.05 eV lower. Among the states within 0.1 eV of the edge, that vertical distance falls to zero. The other spin's edge lies about 3.45 eV lower.", "HSE06 puts the conduction bottom at zone-boundary point k = (0, 0, 0.5), so the electrons' masses may differ from these.", "The gap of these bands, 1.81 eV, is well under HSE06's, 3.64, but HSE06 can overstate the gaps of such compounds, so either may be the nearer.", "The remaining notes are on the crystal's structure and ground state.", "The crystal's structure is within 0.1 Å of space group R-3m.", "The crystal's relaxation began in space group R-3m with 20 atoms in the primitive cell, and didn't keep that symmetry.", "The magnetic order is undecided, since the lowest states are too close to rank with confidence."], "on_the_method": {"known_error": "We have no test on magnets or on bands as narrow as its electrons' and holes', whose masses depend strongly on the functional and the U, and whose real carriers often hop as small polarons."}}, "run_times": {"this_property": ["r²SCAN+U single point with band energies, 5 runs (20 atoms, 144 k-points, spin-polarised): from 17 s (bands at 1 k-point) to 78 s (bands at 320 k-points) on 16 vCPUs (AMD EPYC), summing to 3.6 min.", "BoltzTraP2, band interpolation and Boltzmann transport (20 atoms, 6 bands, 57 irreducible k-points): 4 s on 4 vCPUs (AMD EPYC).", "Together these used 58 vCPU-minutes."]}}